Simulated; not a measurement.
{"formula": "Na2CrO4", "space_group": "Cmcm", "property": "electronic permittivity and Born charges", "method": {"name": "HSE06 perturbation theory, with the ions held, on the structure from r²SCAN", "program": "dft", "known_error": "In our tests of HSE06 on 19 crystals without moments, the electronic permittivity was typically 2% from the measured one, and at worst 35% too low."}, "notes": ["The indices and the reflectance, at normal incidence, hold well below the gap and above the vibrations, and the polarisability is by Clausius and Mossotti's relation. A single permittivity is a mean over directions, and the single index and the reflectance follow from the mean electronic permittivity. The principal indices are listed lowest first, and the birefringence is their spread.", "Tensors have x along a and y in the plane of a and b, and a Born tensor is that of the atom at its site's listed position, with a row for each direction of the field. An element's sites are numbered in the structure's order.", "The structure's stability wasn't tested in HSE06.", "The remaining notes are on the crystal's structure and ground state.", "In a chromate or an alkali metal's vanadate, the gap in r²SCAN can be too wide, as four were by 15 to 23% in our tests."], "values": {"electronic_permittivity": 2.69, "refractive_index": 1.64, "principal_refractive_indices": [1.634, 1.64, 1.646], "birefringence": 0.013, "reflectance_below_the_gap": 0.059, "electronic_polarisability_Å3_per_formula_unit": 8.14, "electronic_permittivity_tensor": [[2.69, 0, 0], [0, 2.67, 0], [0, 0, 2.71]], "born_charges_e": [{"site": "Na1", "mean": 1.27, "tensor": [[1.43, 0, 0], [0, 1.3, 0.32], [0, -0.25, 1.08]]}, {"site": "Na2", "mean": 1.13, "tensor": [[1.02, 0, 0], [0, 1.11, 0], [0, 0, 1.27]]}, {"site": "Cr", "mean": 2.94, "tensor": [[2.8, 0, 0], [0, 2.93, 0], [0, 0, 3.09]]}, {"site": "O1", "mean": -1.33, "tensor": [[-0.62, 0, 0], [0, -1.3, -0.85], [0, -1.02, -2.07]]}, {"site": "O2", "mean": -1.35, "tensor": [[-2.01, 0.91, 0], [0.86, -1.38, 0], [0, 0, -0.65]]}]}, "measured": ["Measured: refractive index 1.788 (powder, at 589 nm, greatest principal value, grain immersion in white light).", "Measured: refractive index 1.765 (powder, at 589 nm, least principal value, grain immersion in white light)."], "structure": {"cell": {"a": 5.839, "b": 9.152, "c": 7.085}, "sites": [["Na", "4a", 0, 0, 0], ["Na", "4c", 0, 0.3139, 0.25], ["Cr", "4c", 0, 0.6458, 0.25], ["O", "8f", 0, 0.2506, 0.5629], ["O", "8g", 0.2297, 0.5405, 0.25]], "relaxed_in": "r²SCAN", "starting_structure": "a measured one from the Crystallography Open Database"}, "ground_state": {"method": "r²SCAN", "program": "dft", "energy_above_hull_meV_per_atom": 0, "magnetic_order": "none"}, "run_times": {"this_property": ["HSE06 single point (14 atoms, 16 k-points): 8 s on 16 vCPUs (AMD EPYC).", "HSE06 DFPT permittivity and Born charges with their ground state (14 atoms, 16 k-points, further k-points of its own for the field's response): 39 s on 16 vCPUs (AMD EPYC).", "Together these used 13 vCPU-minutes."]}}